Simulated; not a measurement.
{"formula": "NaC3O3N3H3Cl", "space_group": "P6_3/mmc", "property": "electric field gradients and quadrupole couplings", "method": {"name": "r²SCAN", "program": "dft", "known_error": "In our tests on 74 crystals, 83 quadrupole couplings of various elements lay typically 10% from the measured ones, and within 25% four times in five, though small ones can be far off."}, "notes": ["The gradients are for atoms at rest. Vzz is the tensor's principal value of largest size. A coupling is the size of eQVzz/h, for the isotope's tabulated quadrupole moment Q (Stone, IAEA, INDC(NDS)-0833, 2021).", "Our tests had no ²H, and no ¹⁴N in a molecule. Where water or a CH₃, NH₃ or NH₄ group turns, a measured coupling is an average, and can be far smaller.", "The remaining notes are on the crystal's structure and ground state.", "The gap in r²SCAN is typically 20 to 30% too narrow, by our tests."], "values": {"sites": {"Na": {"Vzz_1e21_V_per_m2": -0.173, "asymmetry": 0.0, "isotope": "23Na", "quadrupole_coupling_size_MHz": 0.436, "highest_NQR_line_MHz": 0.218}, "C": {"Vzz_1e21_V_per_m2": 2.73, "asymmetry": 0.48}, "O": {"Vzz_1e21_V_per_m2": -14.3, "asymmetry": 0.54, "isotope": "17O", "quadrupole_coupling_size_MHz": 8.86, "highest_NQR_line_MHz": 2.53}, "N": {"Vzz_1e21_V_per_m2": -6.59, "asymmetry": 0.53, "isotope": "14N", "quadrupole_coupling_size_MHz": 3.26, "highest_NQR_line_MHz": 2.87}, "H": {"Vzz_1e21_V_per_m2": 2.6, "asymmetry": 0.19, "isotope": "2H", "quadrupole_coupling_size_MHz": 0.179, "highest_NQR_line_MHz": 0.143}, "Cl": {"Vzz_1e21_V_per_m2": -3.41, "asymmetry": 0.0, "Vzz_axis": "along c", "isotope": "35Cl", "quadrupole_coupling_size_MHz": 6.73, "highest_NQR_line_MHz": 3.37}}}, "structure": {"cell": {"a": 7.673, "c": 6.352}, "sites": [["Na", "2a", 0, 0, 0], ["C", "6h", 0.7718, 0.5436, 0.25], ["O", "6h", 0.8641, 0.7282, 0.25], ["N", "6h", 0.5663, 0.1326, 0.25], ["H", "6h", 0.4883, 0.9766, 0.25], ["Cl", "2c", "1/3", "2/3", 0.25]], "relaxed_in": "r²SCAN", "starting_structure": "a measured one from the Crystallography Open Database"}, "ground_state": {"method": "r²SCAN", "program": "dft", "energy_above_hull_meV_per_atom": 0, "magnetic_order": "none"}, "notes_on_the_results": {"notes": ["By Löwdin's projections, Cl's p orbital along the axis of Vzz holds 1.97 electrons, and the two across it 1.86 each on average. These counts move charge from anions to cations, so they compare only between sites with like neighbours, and to about 0.03 electron. In our tests an imbalance of under 0.2 electron followed the gradient poorly."]}, "run_times": {"this_property": ["r²SCAN single point with electric field gradients (28 atoms, 150 k-points): 11 s on 4 vCPUs (AMD EPYC).", "r²SCAN single point (28 atoms, 150 k-points): 21 s on 4 vCPUs (AMD EPYC).", "Together these used 2.1 vCPU-minutes."]}}